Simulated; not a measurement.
{"formula": "C10H13CuN3O7", "space_group": "P-1", "property": "orbital make-up of the electronic states", "method": {"name": "r²SCAN+rVV10, with Löwdin's projections of the states", "program": "our DFT code", "known_error": "In our tests on 61 crystals, our DFT code and VASP agreed within 0.05 eV on a centre and 1 point on a share nine times in ten, but another choice of orbitals often changes a share by 10 to 60% of itself, and typically moves a centre by 0.1 eV, or by 0.3 for an early metal's d and 0.7 for a metal's p."}, "notes": ["Our DFT code projects the states on free atoms' orbitals, made orthogonal by Löwdin's method, and our own script averages over energy, so counts and shares are approximate.", "A shell's centre is the mean energy of the middle 80% of its filled states, over all its element's atoms, and its marks are the means around their 10% and 90% points. Its count includes its share of the bonds, so a formally empty shell has one too.", "Energies are from the valence-band top, and states are counted down to −12 eV. A shell may have gaps between its marks, so its centre is a mean and needn't be a level. Weight in a distant band can pull a mark far out, and the centre too.", "The shares of the highest filled and the lowest empty state are means over any states that are degenerate with them. Those within 0.3 eV can differ, since a flatter band nearby can outweigh that state.", "The rest of the states lies in shells that aren't named, such as most elements' outer s, or in no orbital, as between the atoms. Most metals' empty p shells aren't projected on, so their neighbours' counts and shares take in part of that weight.", "The remaining notes are on the crystal's structure and ground state.", "r²SCAN binds monovalent Cu in oxides too weakly against divalent Cu and the metal, by about 0.1 eV for each Cu atom in our test against measurement. So it makes Cu₂O unstable against CuO and Cu, though the real one is stable.", "Without a U, the gap in r²SCAN+rVV10 of a compound with moments on an open d shell can be several times too narrow.", "r²SCAN+rVV10 can choose the wrong magnetic order, or give one to a crystal that really has none."], "caution": "Some of these results are doubtful; see the notes after them.", "structure": {"cell": {"a": 6.865, "b": 9.575, "c": 10.082, "alpha": 79.51, "beta": 81.12, "gamma": 72.33}, "sites": [["N", "2i", 0.076, 0.1921, 0.0398], ["N", "2i", 0.0775, 0.2141, 0.8187], ["N", "2i", 0.3035, 0.9462, 0.7873], ["H", "2i", 0.102, 0.1467, 0.1394], ["H", "2i", 0.0978, 0.5588, 0.2134], ["H", "2i", 0.1054, 0.5895, 0.9318], ["H", "2i", 0.179, 0.553, 0.4369], ["H", "2i", 0.2754, 0.5218, 0.6985], ["H", "2i", 0.3105, 0.3857, 0.4632], ["H", "2i", 0.3343, 0.8961, 0.1243], ["H", "2i", 0.3883, 0.3998, 0.171], ["H", "2i", 0.4247, 0.2946, 0.643], ["H", "2i", 0.4412, 0.7973, 0.6538], ["H", "2i", 0.4435, 0.3491, 0.9282], ["H", "2i", 0.4437, 0.8458, 0.4302], ["H", "2i", 0.5156, 0.4754, 0.6756], ["Cu", "2i", 0.1645, 0.1168, 0.6558], ["C", "2i", 0.0093, 0.234, 0.4123], ["C", "2i", 0.0313, 0.653, 0.1413], ["C", "2i", 0.0339, 0.6662, 0.0029], ["C", "2i", 0.1429, 0.1225, 0.9297], ["C", "2i", 0.1536, 0.0776, 0.396], ["C", "2i", 0.2729, 0.9745, 0.9169], ["C", "2i", 0.3623, 0.8703, 0.0215], ["C", "2i", 0.4226, 0.8143, 0.7588], ["C", "2i", 0.4827, 0.295, 0.1422], ["C", "2i", 0.4863, 0.7334, 0.9908], ["O", "2i", 0.0156, 0.733, 0.4675], ["O", "2i", 0.0702, 0.6871, 0.687], ["O", "2i", 0.1825, 0.0308, 0.2863], ["O", "2i", 0.2344, 0.0036, 0.5029], ["O", "2i", 0.2727, 0.471, 0.3932], ["O", "2i", 0.3973, 0.4387, 0.718], ["O", "2i", 0.4203, 0.2236, 0.583]], "relaxed_in": "r²SCAN+rVV10", "starting_structure": "a measured one from the Crystallography Open Database"}, "values": {"filled_shells": {"N 2p": {"electrons_per_atom": 3.6, "centre_eV": -5.5, "lower_mark_eV": -10.5, "upper_mark_eV": -1.8}, "H 1s": {"electrons_per_atom": 0.5, "centre_eV": -6.83, "lower_mark_eV": -10.3, "upper_mark_eV": -3.9}, "Cu 3d": {"electrons_per_atom": 9.3, "centre_eV": -1.93, "lower_mark_eV": -4.3, "upper_mark_eV": -0.4}, "C 2p": {"electrons_per_atom": 2.6, "centre_eV": -5.57, "lower_mark_eV": -10.6, "upper_mark_eV": -1.4}, "O 2p": {"electrons_per_atom": 4.9, "centre_eV": -4.0, "lower_mark_eV": -7.9, "upper_mark_eV": -1.3}}, "shares_within_0.3_eV_of_the_valence_band_top_percent": {"Cu 3d": 33, "C 2p": 30, "O 2p": 21, "N 2p": 11, "the rest": 5}, "shares_within_0.3_eV_of_the_conduction_band_bottom_percent": {"Cu 3d": 61, "O 2p": 16, "N 2p": 12, "C 2p": 2, "H 1s": 1, "the rest": 8}, "shares_of_the_highest_filled_state_percent": {"O 2p": 37, "Cu 3d": 30, "N 2p": 18, "C 2p": 6, "H 1s": 1, "the rest": 8}, "shares_of_the_lowest_empty_state_percent": {"Cu 3d": 61, "O 2p": 16, "N 2p": 12, "C 2p": 2, "H 1s": 1, "the rest": 8}, "other_spins_edge_below_the_valence_band_top_eV": 0.12, "other_spins_edge_above_the_conduction_band_bottom_eV": 0.89, "top_and_bottom_have_opposite_spins": true}, "ground_state": {"method": "r²SCAN+rVV10", "program": "our DFT code", "energy_above_hull_meV_per_atom": 161, "magnetic_order": "ferromagnetic", "kind_of_order_is_decided_in_this_method": false}, "notes_on_the_results": {"notes": ["What a shell has below the lowest energy that is counted, as in the 2s bands of N, O and F, is left out, so its count can be short. That limit may run through a band here, so the marks and centres of N 2p, H 1s and C 2p may depend on it.", "The remaining notes are on the crystal's structure and ground state.", "Its volume ends 6% smaller than in the measured structure from which it began. The calculation leaves out thermal and zero-point expansion.", "The magnetic order is undecided, since the lowest states are too close to rank with confidence."]}, "run_times": {"this_property": ["Our DFT code, r²SCAN+rVV10 single point with density of states (68 atoms, 36 k-points, 324-point k-mesh for the density of states, spin-polarised): 4.1 min on 16 vCPUs (AMD EPYC)."]}}